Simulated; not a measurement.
{"formula": "C24H19NO5S", "space_group": "P1", "property": "refractive index and optical absorption", "method": {"name": "r²SCAN+rVV10 by independent particles, moved to HSE06's gap, without excitons, local fields, phonons or spin–orbit coupling", "program": "dft", "known_error": "In our tests on three crystals of molecules or rare-gas atoms the refractive index was 6 to 9% too high, partly because their relaxed cells are denser than the measured ones."}, "notes": ["Local fields, which are strong in a molecule or a molecular ion, would lower the index most along its bonds, and can halve the birefringence, though they hardly changed a carbonate's.", "The onsets rest on HSE06's gap, which is too narrow in such crystals, and leave out excitons, which lower a real edge and so take back much of that error, or reverse it. In our two tests, that gap lay 0.3 and 0.4 eV above the measured edge of absorption.", "Coordinates of k are in the reciprocal axes of the conventional cell.", "The remaining notes are on the crystal's structure and ground state.", "In a crystal of molecules, the gap in r²SCAN+rVV10 was typically 35 to 45% narrower than by G₀W₀ in our tests."], "values": {"refractive_index_at_long_wavelengths": 1.83, "electronic_permittivity": 3.36, "refractive_index_at_589_nm": 1.9, "refractive_index_at_589_nm_by_polarisation": {"at 38° from b": 1.68, "at 36° from a": 1.86, "at 36° from c": 2.12}, "birefringence_at_long_wavelengths": 0.365, "birefringence_at_589_nm": 0.434, "abbe_number": 17, "onset_of_direct_absorption_at_1_per_μm_eV": 3.78, "onset_above_band_gap_eV": 0.11, "onset_of_direct_absorption_at_10_per_μm_eV": 4.16, "direct_absorption_at_589_nm_per_μm": 0, "efficiency_of_an_ideal_solar_cell_0.5_μm_thick_by_direct_absorption_percent": 0.3}, "structure": {"cell": {"a": 5.606, "b": 8.32, "c": 10.769, "alpha": 82.67, "beta": 80.82, "gamma": 75.78}, "sites": [["C", "1a", 0, 0, 0], ["C", "1a", 0.0187, 0.5561, 0.0834], ["C", "1a", 0.0308, 0.9019, 0.7955], ["C", "1a", 0.25, 0.9215, 0.0073], ["C", "1a", 0.2777, 0.8218, 0.8024], ["C", "1a", 0.2939, 0.0551, 0.1934], ["C", "1a", 0.3248, 0.2534, 0.7833], ["C", "1a", 0.3738, 0.9363, 0.1124], ["C", "1a", 0.3857, 0.8291, 0.9083], ["C", "1a", 0.4232, 0.0663, 0.2979], ["C", "1a", 0.4209, 0.1991, 0.6663], ["C", "1a", 0.6196, 0.2698, 0.6091], ["C", "1a", 0.6629, 0.4721, 0.2746], ["C", "1a", 0.6724, 0.3771, 0.6835], ["C", "1a", 0.6759, 0.426, 0.1536], ["C", "1a", 0.7583, 0.9406, 0.4109], ["C", "1a", 0.8088, 0.6108, 0.4332], ["C", "1a", 0.8286, 0.5602, 0.301], ["C", "1a", 0.8468, 0.4838, 0.6548], ["C", "1a", 0.8531, 0.4687, 0.0574], ["C", "1a", 0.8924, 0.7661, 0.439], ["C", "1a", 0.8921, 0.9896, 0.8951], ["C", "1a", 0.9845, 0.4886, 0.52], ["C", "1a", 1.0077, 0.6005, 0.2047], ["H", "1a", 0.0535, 0.3662, 0.4849], ["H", "1a", 0.1364, 0.6702, 0.2234], ["H", "1a", 0.1539, 0.5928, 0.0086], ["H", "1a", 0.1271, 0.1528, 0.185], ["H", "1a", 0.1726, 0.2184, 0.8469], ["H", "1a", 0.3847, 0.7531, 0.7251], ["H", "1a", 0.3462, 0.1146, 0.6236], ["H", "1a", 0.548, 0.8461, 0.1231], ["H", "1a", 0.5778, 0.7649, 0.9138], ["H", "1a", 0.5201, 0.442, 0.3482], ["H", "1a", 0.5428, 0.3603, 0.134], ["H", "1a", 0.6162, 0.9807, 0.4899], ["H", "1a", 0.6161, 0.6241, 0.477], ["H", "1a", 0.7172, 0.2465, 0.5158], ["H", "1a", 0.6986, 0.0491, 0.8906], ["H", "1a", 0.8877, 1.0229, 0.3943], ["H", "1a", 0.8588, 0.4386, 0.9617], ["H", "1a", 0.8894, 0.0668, 0.0776], ["H", "1a", 0.9456, 0.8933, 0.714], ["O", "1a", 0.1937, 0.5587, 0.5154], ["O", "1a", 0.2404, 0.8247, 0.4986], ["O", "1a", 0.3492, 0.1698, 0.3741], ["O", "1a", 0.6388, 0.9495, 0.3017], ["O", "1a", 0.8714, 0.5761, 0.7291], ["N", "1a", 0.1045, 0.7359, 0.4819], ["S", "1a", 0.4727, 0.3904, 0.8236]], "relaxed_in": "r²SCAN+rVV10", "starting_structure": "a measured one from the Crystallography Open Database"}, "ground_state": {"method": "r²SCAN+rVV10", "program": "dft", "energy_above_hull_meV_per_atom": 296, "magnetic_order": "none"}, "notes_on_the_results": {"notes": ["Every transition is moved up by 0.97 eV, which makes the least direct gap 3.77 eV, as in HSE06. The band gap in HSE06 is 3.67 eV, and without phonons nothing is absorbed between the two.", "The transition across r²SCAN+rVV10's least direct gap, at the zone-boundary point k = (0, 0.5, 0.5), is weak: its Kane energy 2|p|²/m is 0.04 eV, as a mean over polarisations. The first transition at that point whose mean Kane energy is 1 eV or more lies 0.42 eV higher.", "Some polarisation reaches 1 per μm at 3.77 eV, and at 4.22 eV all of them do, a spread of 0.45 eV. The first polarisation lies at 21° from c and the last at 39° from b, 72° apart.", "Up to 11 eV, the mean ε₂, smoothed by 0.1 eV, has peaks of 5.2 at 4.3 eV, 3.8 at 6.0 eV, 1.7 at 8.5 eV and 1.6 at 9.8 eV.", "The remaining notes are on the crystal's structure and ground state.", "Its volume ends 7% smaller than in the measured structure from which it began. The calculation leaves out thermal and zero-point expansion."]}, "run_times": {"this_property": ["HSE06 single point with band energies (50 atoms, 24 k-points, bands at 5 k-points): 1.8 min on 32 vCPUs (Intel Xeon).", "r²SCAN+rVV10 single point with independent-particle optics (50 atoms, 40 k-points, 196 bands, k·p interpolation between the k-points): 47 s on 16 vCPUs (AMD EPYC).", "r²SCAN+rVV10 single point with independent-particle optics (50 atoms, 40 k-points, 1 k-point for the optics, 70 empty bands): 43 s on 16 vCPUs (AMD EPYC).", "Together these used 81 vCPU-minutes."]}}